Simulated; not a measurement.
{"formula": "In2Sn3F8", "space_group": "C2/c", "property": "relaxed structure and formation energy", "method": {"name": "r²SCAN+rVV10", "program": "dft"}, "notes": ["DFT took every step of the relaxation. No distortion of lower symmetry was looked for, except any that an order of spins or orbitals brings, so the crystal may be unstable against one.", "The values with spin–orbit coupling rest on a further run, with no atom moved. All the others leave it out.", "The hull is built from a list of measured and predicted phases of these elements, in the same method. Most of those were relaxed by a learned potential and then loosely by DFT, which in a few left the potential's cell as it was.", "A label such as Sn1 counts that element's sites, in the structure's order.", "The formation energy is relative to fcc In, grey Sn and F₂ molecules.", "Our list of phases has no other structure of this formula, so none was compared.", "The gap of a halide in r²SCAN+rVV10 is typically 25 to 35% too narrow, by our tests."], "caution": "Some of these results are doubtful; see the notes after them.", "structure": {"cell": {"a": 12.063, "b": 7.823, "c": 12.432, "beta": 103.98}, "sites": [["In", "8f", 0.2716, 0.1696, 0.3565], ["Sn", "4e", 0, 0.9228, 0.25], ["Sn", "8f", 0.1179, 0.2128, 0.0393], ["F", "8f", 0.0862, 0.0983, 0.3657], ["F", "8f", 0.1359, 0.0365, 0.1777], ["F", "8f", 0.2014, 0.3572, 0.1729], ["F", "8f", 0.227, 0.4027, 0.9614]], "relaxed_in": "r²SCAN+rVV10", "before_relaxation": {"source": "a calculated one from the Alexandria database", "space_group": "C2/c", "cell": {"a": 14.218, "b": 7.398, "c": 12.813, "beta": 99.25}, "sites": [["In", "8f", 0.2351, 0.231, 0.3542], ["Sn", "4e", 0, 0.9291, 0.25], ["Sn", "8f", 0.1307, 0.2201, 0.0428], ["F", "8f", 0.0682, 0.1215, 0.3554], ["F", "8f", 0.1227, 0.0067, 0.1619], ["F", "8f", 0.1888, 0.3706, 0.1764], ["F", "8f", 0.236, 0.412, 0.9569]]}}, "values": {"formation_energy_eV_per_atom": -2.203, "energy_above_hull_meV_per_atom": 110, "cohesive_energy_eV_per_atom": 3.96, "band_gap_eV": 2.87, "gap_is_direct": false, "least_direct_gap_eV": 3.0, "density_g_per_cm3": 4.3, "volume_Å3_per_atom": 21.89, "magnetic_order": "none", "formation_energy_with_spin_orbit_eV_per_atom": -2.193, "band_gap_with_spin_orbit_eV": 2.86, "least_direct_gap_with_spin_orbit_eV": 2.98, "dimensions_of_bonding": 3, "is_polar": false, "nearest_neighbours_Å": {"Sn–F": 2.06, "In–F": 2.34}, "neighbours": {"In": "4 F at 2.34 to 2.67 Å [InF₄, all to one side, with angles of 60 to 116°; 2 more F at 3.08 to 3.15 Å]", "Sn1 and Sn2": "4 F at 2.06 to 2.34 Å [SnF₄, all to one side, with angles of 71 to 140°]", "F1": "1 Sn at 2.08 Å and 1 In at 2.34 Å (Sn–F–In 117°)", "F2": "2 Sn at 2.17 and 2.24 Å (129° apart) and 1 In at 2.64 Å", "F3": "1 Sn at 2.06 Å and 2 In at 2.50 and 2.67 Å", "F4": "2 Sn at 2.08 and 2.34 Å (109° apart)"}, "shortest_distances_of_other_pairs_Å": {"Sn–Sn": 3.6, "In–Sn": 3.76, "In–In": 3.94}, "lowest_mixture_of_other_formulas": [{"formula": "InF3", "space_group": "Pnma", "share_of_atoms": 0.615, "formation_energy_eV_per_atom": -2.841, "structure_is_by_analogy": true}, {"formula": "SnF2", "space_group": "Pbcn", "share_of_atoms": 0.231, "formation_energy_eV_per_atom": -2.446, "structure_is_from": "our own calculations"}, {"formula": "Sn", "share_of_atoms": 0.154}], "energy_above_that_mixture_meV_per_atom": 110, "lower_form_from_a_second_start": {"space_group": "C2/c", "cell": {"a": 12.931, "b": 7.167, "c": 12.397, "beta": 115.59}, "sites": [["In", "8f", 0.3106, 0.3036, 0.3798], ["Sn", "4e", 0, 1.0763, 0.25], ["Sn", "8f", 0.1199, 0.3348, 0.014], ["F", "8f", 0.117, 0.2808, 0.3413], ["F", "8f", 0.0706, 0.1453, 0.1177], ["F", "8f", 0.2428, 0.4071, 0.1824], ["F", "8f", 0.2801, 0.4075, 0.9729]]}}, "notes_on_the_results": {"notes": ["The crystal's relaxation moved far from the starting structure.", "Through its 4 F, In shares edges with 2 Sn, and corners with 2 In (In–F–In 129°) and 1 Sn. Through its 4 F, Sn1 shares edges with 2 In, and corners with 2 Sn (Sn–F–Sn 129°). Through its 4 F, Sn2 shares edges with 1 In and 1 Sn, and corners with 1 In and 1 Sn (Sn–F–Sn 129°).", "The crystal's strongest bonds, judged by their lengths, formed chains before its relaxation, and now form a three-dimensional network. A bond that joins them, In–F, has shortened from 2.93 to 2.50 Å.", "Started from a learned potential's guess instead, DFT relaxes the crystal into another form, with space group C2/c and 19.93 Å³ per atom, which is 18 meV per atom lower, and which the energy above the hull doesn't count.", "Neighbours in that form: In has 5 F (3 at 2.34 to 2.48 and 2 at 2.88 to 2.95 Å) [1 more F at 3.22 Å]. Sn1 has 4 F (2 at 2.06 and 2 at 2.25 Å) [SnF₄, all to one side, with angles of 79, 83, 89 and 155°]. Sn2 has 4 F at 2.07 to 2.39 Å [SnF₄, all to one side, with angles of 69 to 141°]. F1 and F3 have 1 Sn at 2.06 to 2.07 Å and 1 In at 2.34 Å (Sn–F–In 129 to 139°). F2 has 2 Sn at 2.15 and 2.25 Å (153° apart) and 1 In at 2.88 Å. F4 has 2 Sn at 2.13 and 2.39 Å and 1 In at 2.48 Å. The shortest In–Sn distance is 3.58 Å, Sn–Sn 3.73 Å and In–In 3.99 Å.", "The other values and the later notes are of the crystal, and not of that form.", "The InF₃ in the mixture lies 9 meV per atom below a measured form, which is in space group R-3c (COD 1535574).", "The SnF₂ in the mixture lies 5 meV per atom below a measured form, which is in space group C2/c (COD 1523455).", "No moments survive from a start with parallel spins.", "The band gap is indirect, from a point near k = (0.3, 0.05, −0.15) to a point near k = (0.77, 0, 0.24). The least direct gap lies at a point near k = (0.75, 0, 0.09). Here k is in the reciprocal axes of the conventional cell."], "on_the_method": {"known_error": "On compounds with a large volume per atom in our tests, it missed measured formation enthalpies by 0.06 eV per atom and volumes by 1.7% on average. Its competing phases and elements may have used any of our builds. Put on one zero, their energies agreed within 0.13 meV per atom in nine of ten, but about one magnetic run in fifty ended in another state."}}, "run_times": {"relaxation_and_ground_state": ["The learned potential PET-MAD, first guess at the structure, which DFT may not use (26 atoms): 18 s on 4 vCPUs (AMD EPYC).", "r²SCAN+rVV10 single point, 2 runs (26 atoms, 18 k-points, spin-polarised): 10 to 11 s each on 16 vCPUs (AMD EPYC).", "r²SCAN+rVV10 single point (26 atoms, 15 k-points): 12 s on 4 vCPUs (AMD EPYC).", "r²SCAN+rVV10 relaxation, 6 runs (26 atoms): from 12 s (15 k-points, 5 steps) to 20 s (18 k-points, 8 steps) on 16 vCPUs (AMD EPYC), summing to 96 s.", "r²SCAN+rVV10 single point with band energies, 3 runs (26 atoms, 18 k-points): from 11 s (bands at 26 k-points) to 18 s (bands at 55 k-points) on 16 vCPUs (AMD EPYC), summing to 44 s.", "r²SCAN+rVV10+SOC single point with band energies (26 atoms, 15 k-points, bands at 13 k-points): 23 s on 16 vCPUs (AMD EPYC).", "Together these used 51 vCPU-minutes."]}}